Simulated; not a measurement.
{"formula": "Li3Au3In2", "space_group": "R3m", "property": "Bader charges", "method": {"name": "r²SCAN, with Bader's analysis of the density", "program": "our DFT code", "known_error": "In our tests on over 100 crystals, our DFT code's and VASP's mean charges of an element differed by 0.01 e in the median, and by about 0.3 e at most, in perchlorates, where our DFT code's match a calculation with all the electrons."}, "notes": ["Sites are numbered by element in the order of the structure's list, and are given only where an element's atoms differ by 0.05 e or more.", "A Bader charge is not an oxidation state: in a salt it's usually smaller, and in an alloy it also counts how the atoms share the space.", "Our own script averages the atoms' charges, and gives any maximum of the density on a bond between two like atoms of a non-metal or metalloid to those atoms.", "Electrons between the atoms, as in an electride, count as an atom's unless the density has a maximum there.", "The values leave out spin–orbit coupling."], "structure": {"cell": {"a": 4.606, "c": 22.724}, "sites": [["Li", "3a", 0, 0, 0], ["Li", "3a", 0, 0, 0.1296], ["Li", "3a", 0, 0, 0.5067], ["Au", "3a", 0, 0, 0.3842], ["Au", "3a", 0, 0, 0.6281], ["Au", "3a", 0, 0, 0.8727], ["In", "3a", 0, 0, 0.2564], ["In", "3a", 0, 0, 0.751]], "relaxed_in": "r²SCAN", "starting_structure": "a calculated one from the Alexandria database"}, "values": {"mean_charges_e": {"Li": 0.87, "Au": -1.11, "In": 0.37}, "charges_of_unlike_sites_e": {"Au1": -1.25, "Au2": -0.88, "Au3": -1.2, "In1": 0.47, "In2": 0.26}, "mean_basin_volumes_Å3": {"Li": 3.7, "Au": 28.7, "In": 21.0}}, "ground_state": {"method": "r²SCAN", "program": "our DFT code", "energy_above_hull_meV_per_atom": 11, "magnetic_order": "none"}, "run_times": {"this_property": ["Our DFT code, r²SCAN single point with Bader charges (8 atoms, 784 k-points): 34 s on 4 vCPUs (Intel Xeon)."]}}